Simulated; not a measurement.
{"formula": "NiCu3Au2", "space_group": "Cmmm", "property": "Bader charges", "method": {"name": "r²SCAN, with Bader's analysis of the density", "program": "our DFT code", "known_error": "In our tests on over 100 crystals, our DFT code's and VASP's mean charges of an element differed by 0.01 e in the median, and by about 0.3 e at most, in perchlorates, where our DFT code's match a calculation with all the electrons."}, "notes": ["Sites are numbered by element in the order of the structure's list, and are given only where an element's atoms differ by 0.05 e or more.", "A Bader charge is not an oxidation state: in a salt it's usually smaller, and in an alloy it also counts how the atoms share the space.", "Our own script averages the atoms' charges, and gives any maximum of the density on a bond between two like atoms of a non-metal or metalloid to those atoms.", "Electrons between the atoms, as in an electride, count as an atom's unless the density has a maximum there.", "The values leave out spin–orbit coupling."], "values": {"mean_charges_e": {"Ni": 0.02, "Cu": 0.24, "Au": -0.37}, "charges_of_unlike_sites_e": {"Cu1": 0.29, "Cu2": 0.22, "Au1": -0.56, "Au2": -0.3, "Au3": -0.32}, "mean_basin_volumes_Å3": {"Ni": 11.8, "Cu": 11.0, "Au": 17.6}}, "structure": {"cell": {"a": 3.898, "b": 11.739, "c": 7.003}, "sites": [["Ni", "4i", 0, 0.1685, 0], ["Cu", "4k", 0, 0, 0.2379], ["Cu", "8n", 0, 0.3267, 0.2281], ["Au", "2b", 0.5, 0, 0], ["Au", "2c", 0.5, 0, 0.5], ["Au", "4j", 0, 0.1664, 0.5]], "relaxed_in": "r²SCAN", "starting_structure": "a calculated one from the Alexandria database"}, "ground_state": {"method": "r²SCAN", "program": "our DFT code", "energy_above_hull_meV_per_atom": 55, "magnetic_order": "none"}, "run_times": {"this_property": ["Our DFT code, r²SCAN single point with Bader charges (12 atoms, 540 k-points): 2.0 min on 4 vCPUs (Intel Xeon)."]}}